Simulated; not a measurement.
{"formula": "Be2C", "space_group": "Fm-3m", "property": "a structure, formation energy and energy above competing phases from up to four learned potentials", "method": {"name": "a look by learned potentials, starting from the crystal as relaxed in r²SCAN", "program": "UPET 0.3.1; MACE 0.3.16; ASE 3.30", "run_in": "the learned potential PET-MAD", "as_run": ["Learned potentials relaxed the crystal again, with its symmetry kept, so the structure and all values here come from their relaxations and not from DFT's. They give no moments and no gap. This is PET-MAD's structure."], "in_general": "Up to four learned potentials, and not DFT, relax the crystal, its elements and its likeliest competing phases: PET-MAD 1.6 and PET-OMATPES, which learned r²SCAN, and PET-OMat and MACE-MPA-0, which learned PBE. The first that suits it gives the values. None has dispersion or tells magnetic orders apart. For nine in ten dense, nonmagnetic crystals, volume was within 1% of r²SCAN's, and energy above competing phases within 25 meV per atom. ASE relaxes each structure, and our own scripts compare their energies. A gas is taken as a solid, with a fixed correction to r²SCAN's gas in the potentials that learned that functional."}, "notes": ["potential | learned from | space group | volume (Å³ per atom) | formation energy (eV per atom) | height above the lowest mixture (meV per atom)", "Fixed settings of the potentials' relaxations of a crystal and its competing phases, unless a run says otherwise: BFGS moves the atoms and the cell together, in steps of up to 0.15 Å, until the forces are under 0.003 eV/Å or ten energies in a row lie within 0.04 meV per atom. It stops after 300 steps, or fewer in a cell of over 20 atoms, and has then settled only if its energy moved by under 2 meV per atom in the last fifth of those steps."], "values": {"volume_in_a_learned_potential_at_its_own_relaxed_structure_in_Å³_per_atom": 6.75, "formation_energy_in_a_learned_potential_at_its_own_relaxed_structures_in_eV_per_atom": -0.286, "energy_above_competing_phases_in_a_learned_potential_at_its_own_relaxed_structures_in_meV_per_atom": -286}, "structure": {"cell": {"a": 4.321}, "sites": [["Be", "8c", 0.25, 0.25, 0.25], ["C", "4a", 0, 0, 0]], "relaxed_in": "r²SCAN", "starting_structure": "a measured one from the Crystallography Open Database"}, "notes_on_the_results": {"notes": ["Learned potentials relaxed the crystal again, with its symmetry kept, so the structure and all values here come from their relaxations and not from DFT's. They give no moments and no gap. This is PET-MAD's structure.", "Relaxed Be₂C: space group Fm-3m, 3 atoms in the primitive cell, 6.75 Å³ per atom, 2.46 g/cm³", "{\"group\": \"Fm-3m\", \"cell\": {\"a\": 4.326}, \"sites\": [[\"Be\", \"8c\", 0.25, 0.25, 0.25], [\"C\", \"4a\", 0, 0, 0]]}", "Neighbours: Be has 4 C at 1.87 Å [BeC₄ tetrahedron]. C has 8 Be at 1.87 Å [CBe₈ cube]. The shortest Be–Be distance is 2.16 Å.", "PET-MAD | r²SCAN | Fm-3m | 6.75 | −0.286 | −286", "PET-OMATPES | r²SCAN | Fm-3m | 6.74 | −0.309 | −309", "PET-OMat | PBE | Fm-3m | 6.78 | −0.259 | −259", "MACE-MPA-0 | PBE | Fm-3m | 6.47 | −0.243 | −243", "Each potential's energies are on its own scale. It relaxed the elements too. In PET-MAD the energy above these competing phases is −286 meV per atom, which is the height above the mixture.", "In each potential, the lowest mixture is 67% elemental Be (space group P6_3/mmc) and 33% elemental C (space group P6_3/mmc), by atoms.", "Relaxing the crystal took 2 steps in PET-MAD, 2 steps in PET-OMATPES (from PET-MAD's result), 2 steps in PET-OMat and 3 steps in MACE-MPA-0."]}, "run_times": {"this_calculation": ["The learned potentials MACE-MPA-0, PET-MAD, PET-OMat and PET-OMATPES, relaxation in each, 5 runs: from 19 s to 28 s (both of those: 3 atoms) on 4 vCPUs (AMD EPYC), summing to 1.9 min."]}}